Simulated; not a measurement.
{"formula": "K3Tm(PO4)2", "space_group": "P2_1/m", "property": "effective masses", "method": {"name": "r²SCAN without spin–orbit coupling or phonons, as the bare bands' conductivity masses, averaged over each edge's carriers at 300 K", "program": "Our DFT code and BoltzTraP2 26.3.1"}, "notes": ["A carrier's mass is the harmonic mean over directions.", "The distance to the next band is the least at one k-point, among the states within 0.1 eV of the edge.", "Real 4f levels, which are left out, can lie within the gap, and then take the place of a band edge.", "Coordinates of k are in the reciprocal axes of the conventional cell.", "The remaining notes are on the crystal's structure and ground state.", "Tm is calculated as trivalent, with its 4f electrons held in the core, so their moment and levels are left out. Its PAW file is pslibrary's, regenerated with an added f projector that was set by agreement with VASP.", "Tm's empty 4f level may really lie below the conduction band, and narrow the gap.", "The gap in r²SCAN is usually too narrow, unless a real 4f level lies inside it."], "caution": "Some of these results are doubtful; see the notes after them.", "values": {"electron_mass_mₑ": 0.54, "electron_masses_by_direction_mₑ": {"at 11° from the normal to the ab plane": 0.56, "across that direction": 0.53}, "electron_density_of_states_mass_mₑ": 0.53, "effective_density_of_conduction_states_at_300_K_per_cm3": 9.6e+18, "conduction_bottom_at": "Γ", "distance_to_the_next_conduction_band_eV": 0.57, "hole_mass_mₑ": 9.9, "hole_masses_by_direction_mₑ": {"at 3° from a": 7.9, "along b": 9.5, "at 3° from the normal to the ab plane": 14}, "hole_density_of_states_mass_mₑ": 16, "effective_density_of_valence_states_at_300_K_per_cm3": 1.6e+21, "valence_top_at": "zone-boundary point k = (0.5, 0, 0)", "distance_to_the_next_valence_band_eV": 0.0}, "structure": {"cell": {"a": 7.355, "b": 5.594, "c": 9.275, "beta": 90.83}, "sites": [["K", "2e", 0.0033, 0.25, 0.1913], ["K", "2e", 0.2964, 0.25, 0.9199], ["K", "2e", 0.865, 0.25, 0.5869], ["Tm", "2e", 0.5073, 0.25, 0.2877], ["P", "2e", 0.3177, 0.25, 0.5725], ["P", "2e", 0.726, 0.25, 0.9083], ["O", "2e", 0.2152, 0.25, 0.4257], ["O", "2e", 0.52, 0.25, 0.535], ["O", "2e", 0.6674, 0.25, 0.0677], ["O", "2e", 0.9327, 0.25, 0.8964], ["O", "4f", 0.2685, 0.0252, 0.6613], ["O", "4f", 0.3522, 0.525, 0.168]], "relaxed_in": "r²SCAN", "starting_structure": "a calculated one from the Materials Project"}, "ground_state": {"method": "r²SCAN", "program": "our DFT code", "energy_above_hull_meV_per_atom": 0, "magnetic_order_without_4f_moments": "none"}, "notes_on_the_results": {"on_the_method": {"known_error": "We have no test on bands as narrow as its holes', whose masses depend strongly on the functional, and whose real carriers often hop as small polarons."}}, "run_times": {"this_property": ["Our DFT code, r²SCAN single point with band energies, 5 runs (28 atoms, 24 k-points): from 12 s (bands at 46 k-points) to 54 s (bands at 320 k-points) on 16 vCPUs (AMD EPYC), summing to 2.5 min.", "Our DFT code, r²SCAN single point with band energies (28 atoms, 24 k-points, bands at 1 k-point): 20 s on 4 vCPUs (AMD EPYC).", "BoltzTraP2, band interpolation and Boltzmann transport (28 atoms, 8 bands, 467 irreducible k-points): 5 s on 4 vCPUs (AMD EPYC).", "Together these used 42 vCPU-minutes."]}}